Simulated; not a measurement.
{"formula": "C10H10BrClN2OS", "space_group": "P-1", "property": "Bader charges", "method": {"name": "r²SCAN+rVV10, with Bader's analysis of the density", "program": "our DFT code", "known_error": "In our tests on over 100 crystals, our DFT code's and VASP's mean charges of an element differed by 0.01 e in the median, and by about 0.3 e at most, in perchlorates, where our DFT code's match a calculation with all the electrons."}, "notes": ["Sites are numbered by element in the order of the structure's list, and are given only where an element's atoms differ by 0.05 e or more.", "A Bader charge is not an oxidation state: in a salt it's usually smaller, and in an alloy it also counts how the atoms share the space.", "Our own script averages the atoms' charges, and gives any maximum of the density on a bond between two like atoms of a non-metal or metalloid to those atoms.", "The remaining notes are on the crystal's structure and ground state.", "In a crystal of molecules, the gap in r²SCAN+rVV10 was typically 35 to 45% narrower than by G₀W₀ in our tests."], "values": {"mean_charges_e": {"C": 0.26, "H": 0.17, "O": -1.22, "N": -1.33, "S": -0.01, "Br": -0.09, "Cl": -0.32}, "charges_of_unlike_sites_e": {"C1": 1.49, "C2": 0.01, "C3": 0.1, "C4": -0.01, "C5": 0.01, "C6": 0.74, "C7": 0.02, "C8": 0.0, "C9": 0.38, "C10": -0.12, "H1": 0.05, "H2": 0.05, "H3": 0.09, "H4": 0.51, "H5": 0.48, "H6": 0.1, "H7": 0.08, "H8": 0.1, "H9": 0.11, "H10": 0.11}, "mean_basin_volumes_Å3": {"C": 9.4, "H": 5.3, "O": 17.2, "N": 13.9, "S": 28.5, "Br": 36.1, "Cl": 31.8}}, "structure": {"cell": {"a": 5.307, "b": 8.123, "c": 13.541, "alpha": 92.9, "beta": 95.34, "gamma": 92.01}, "sites": [["C", "2i", -0.0093, 0.3696, 0.3394], ["C", "2i", 0.1303, 0.7403, 0.5906], ["C", "2i", 0.1779, 0.9138, 0.6356], ["C", "2i", 0.263, 0.6331, 0.0658], ["C", "2i", 0.2767, 0.1922, 0.9158], ["C", "2i", 0.3572, 0.567, 0.3314], ["C", "2i", 0.352, 0.6963, 0.9821], ["C", "2i", 0.3663, 0.2572, 0.832], ["C", "2i", 0.4021, 0.6539, 0.1588], ["C", "2i", 0.4157, 0.2176, 0.0075], ["H", "2i", 0.0227, 0.7404, 0.5179], ["H", "2i", 0.082, 0.5657, 0.0602], ["H", "2i", 0.0977, 0.1225, 0.909], ["H", "2i", 0.1289, 0.5047, 0.2117], ["H", "2i", 0.2701, 0.4409, 0.4509], ["H", "2i", 0.2731, 0.9151, 0.7104], ["H", "2i", 0.3151, 0.6905, 0.5787], ["H", "2i", 0.2859, 0.9891, 0.5891], ["H", "2i", 0.245, 0.6783, 0.9101], ["H", "2i", 0.2559, 0.239, 0.761], ["O", "2i", 0.1, 0.6228, 0.7468], ["N", "2i", 0.2047, 0.4588, 0.3788], ["N", "2i", 0.2906, 0.5756, 0.2346], ["S", "2i", 0.403, 0.3291, 0.6005], ["Br", "2i", 0.2862, 0.1372, 0.1229], ["Cl", "2i", 0.1186, 0.9854, 0.3544]], "relaxed_in": "r²SCAN+rVV10", "starting_structure": "a measured one from the Crystallography Open Database"}, "ground_state": {"method": "r²SCAN+rVV10", "program": "our DFT code", "energy_above_hull_meV_per_atom": 272, "magnetic_order": "none"}, "notes_on_the_results": {"notes": ["The remaining notes are on the crystal's structure and ground state.", "Its volume ends 6% smaller than in the measured structure from which it began. The calculation leaves out thermal and zero-point expansion."]}, "run_times": {"this_property": ["Our DFT code, r²SCAN+rVV10 single point with Bader charges (52 atoms, 80 k-points): 35 s on 16 vCPUs (AMD EPYC)."]}}